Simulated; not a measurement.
{"formula": "Ac2H4Te", "space_group": "R-3m", "property": "electric field gradients and quadrupole couplings", "method": {"name": "r²SCAN", "program": "dft", "known_error": "In our tests on 74 crystals, 83 quadrupole couplings of various elements lay typically 10% from the measured ones, and within 25% four times in five, though small ones can be far off."}, "notes": ["The gradients are for atoms at rest. Vzz is the tensor's principal value of largest size. A coupling is the size of eQVzz/h, for the isotope's tabulated quadrupole moment Q (Stone, IAEA, INDC(NDS)-0833, 2021). A site's number counts its element's sites in the structure's order.", "Spin–orbit coupling is left out, which can move the gradients at and beside Te. In our tests it moved some heavy elements' by next to nothing, and Bi's in Bi₂Se₃ by over half.", "We haven't compared a gradient at Ac with measurement, so the known error doesn't cover it.", "Our tests had no ²H.", "The remaining notes are on the crystal's structure and ground state.", "The gap in r²SCAN is typically 20 to 30% too narrow, by our tests.", "With spin–orbit coupling a gap in r²SCAN is usually too narrow, so it needn't be nearer the real one than the gap without."], "values": {"sites": {"Ac": {"Vzz_1e21_V_per_m2": 11.1, "asymmetry": 0.0}, "H1": {"Vzz_1e21_V_per_m2": 0.124, "asymmetry": 0.0, "Vzz_axis": "along c (towards a neighbouring Ac)", "isotope": "2H", "quadrupole_coupling_size_MHz": 0.0086, "highest_NQR_line_MHz": 0.0064}, "H2": {"Vzz_1e21_V_per_m2": -0.31, "asymmetry": 0.0, "Vzz_axis": "along c", "isotope": "2H", "quadrupole_coupling_size_MHz": 0.021, "highest_NQR_line_MHz": 0.016}, "Te": {"Vzz_1e21_V_per_m2": 5.7, "asymmetry": 0.0}}}, "structure": {"cell": {"a": 4.3, "c": 24.753}, "sites": [["Ac", "6c", 0, 0, 0.2392], ["H", "6c", 0, 0, 0.1367], ["H", "6c", 0, 0, 0.4354], ["Te", "3a", 0, 0, 0]], "relaxed_in": "r²SCAN", "starting_structure": "a calculated one from the Alexandria database"}, "ground_state": {"method": "r²SCAN", "program": "dft", "energy_above_hull_meV_per_atom": 0, "magnetic_order": "none"}, "run_times": {"this_property": ["r²SCAN single point with electric field gradients (7 atoms, 338 k-points): 12 s on 4 vCPUs (Intel Xeon)."]}}